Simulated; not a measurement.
{"formula": "UBr2Cl2", "space_group": "C2/m", "property": "Bader charges", "method": {"name": "r²SCAN+rVV10, with Bader's analysis of the density", "program": "our DFT code", "known_error": "In our tests on over 100 crystals, our DFT code's and VASP's mean charges of an element differed by 0.01 e in the median, and by about 0.3 e at most, in perchlorates, where our DFT code's match a calculation with all the electrons."}, "notes": ["Sites are numbered by element in the order of the structure's list, and are given only where an element's atoms differ by 0.05 e or more.", "A Bader charge is not an oxidation state: in a salt it's usually smaller, and in an alloy it also counts how the atoms share the space.", "Our own script averages the atoms' charges, and gives any maximum of the density on a bond between two like atoms of a non-metal or metalloid to those atoms.", "The values leave out spin–orbit coupling.", "The remaining notes are on the crystal's structure and ground state.", "A partly filled 5f shell has several states in r²SCAN, and a calculation can end in one that is up to 0.1 eV per atom above the lowest, with another gap and another ranking of the magnetic orders.", "The ground state's moments on uranium are the spins alone, without the orbital moments that spin–orbit coupling brings. The real moments on uranium, and their order, may be quite different, or they may vanish.", "r²SCAN puts the filled 5f levels of uranium too high and the empty ones too low, so the real gap may be much wider than r²SCAN's, as it was by 1.5 to 2 eV in our tests of three dioxides.", "With spin–orbit coupling a gap in r²SCAN+rVV10 is usually too narrow, so it needn't be nearer the real one than the gap without.", "r²SCAN+rVV10 can choose the wrong magnetic order, or give one to a crystal that really has none."], "caution": "The crystal's structure or ground state is in some doubt; see the notes after the results.", "structure": {"cell": {"a": 10.809, "b": 8.36, "c": 6.999, "beta": 93.23}, "sites": [["U", "4i", 0.2012, 0, 0.4342], ["Br", "4i", 0.0576, 0, 0.7558], ["Br", "4i", 0.3397, 0, 0.1336], ["Cl", "8j", 0.1387, 0.3077, 0.3504]], "relaxed_in": "r²SCAN+rVV10", "starting_structure": "a calculated one, made by putting other elements into a structure from the Materials Project or the Crystallography Open Database and relaxing it with the learned potential PET-OMat"}, "values": {"mean_charges_e": {"U": 2.31, "Br": -0.52, "Cl": -0.63}, "charges_of_unlike_sites_e": {"Br1": -0.56, "Br2": -0.49}, "mean_basin_volumes_Å3": {"U": 19.1, "Br": 39.0, "Cl": 29.0}}, "ground_state": {"method": "r²SCAN+rVV10", "program": "our DFT code", "energy_above_hull_meV_per_atom": 6, "magnetic_order": "antiferromagnetic", "kind_of_order_is_decided_in_this_method": false}, "notes_on_the_results": {"notes": ["The remaining notes are on the crystal's structure and ground state.", "The magnetic order is undecided, since the lowest states are too close to rank with confidence.", "The gap depends on the order: in r²SCAN+rVV10 and on the same k-points, another state, with a net moment of 2.0 μB per formula unit, has a gap that is 0.07 eV narrower."]}, "run_times": {"this_property": ["Our DFT code, r²SCAN+rVV10 single point with Bader charges (20 atoms, 72 k-points, spin-polarised): 62 s on 16 vCPUs (AMD EPYC)."]}}